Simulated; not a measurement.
{"formula": "Na2CoAgH6", "space_group": "P-3m1", "property": "band gap", "method": {"name": "HSE06, without phonons or spin–orbit coupling, but for the values that name the coupling", "program": "dft", "known_error": "In our tests on eight compounds of Cr, Fe, Co or Ni without moments, HSE06's gap was always wider than the measured one, by 0.5 to 2.3 eV, about as much as it lay above plain r²SCAN's."}, "notes": ["If this gap lies between the filled and the empty d levels of Co, HSE06 may overstate it, since in pyrite it sets such levels over 1 eV farther apart than GW does (Zhang and Jiang, 2021, Front. Chem. 9, 747972).", "The remaining notes are on the crystal's structure and ground state.", "r²SCAN puts the magnetic metals Cr, Fe and Co too low in energy beside many of their compounds, so this crystal's energy above the hull may be too high."], "values": {"band_gap_eV": 2.77, "gap_type": "indirect", "valence_top_at": "A", "conduction_bottom_at": "L", "least_direct_gap_eV": 3.05, "least_direct_gap_at": "L", "band_gap_with_spin_orbit_eV": 2.77}, "structure": {"cell": {"a": 5.038, "c": 5.09}, "sites": [["Na", "2d", "1/3", "2/3", 0.1636], ["Co", "1a", 0, 0, 0], ["Ag", "1b", 0, 0, 0.5], ["H", "6i", 0.1463, 0.8537, 0.8293]], "relaxed_in": "r²SCAN", "starting_structure": "a calculated one from the Alexandria database"}, "ground_state": {"method": "r²SCAN", "program": "dft", "energy_above_hull_meV_per_atom": 32, "band_gap_eV": 1.93, "magnetic_order": "none"}, "notes_on_the_results": {"notes": ["Spin–orbit coupling doesn't change the gap in r²SCAN on this structure, and so is taken not to change HSE06's."]}, "run_times": {"this_property": ["HSE06 single point with band energies (10 atoms, 5×5×5 k-mesh, bands at 6 k-points): 17 s on 16 vCPUs (Intel Xeon).", "r²SCAN+SOC single point with band energies (10 atoms, 5×5×5 k-mesh, with a search for the band edges over many further k-points): 6 s on 16 vCPUs (Intel Xeon).", "Together these used 6.1 vCPU-minutes.", "Of these, the runs added for a study of the band edges with spin–orbit coupling (methods run: r²SCAN+SOC) used 96 vCPU-seconds.", "A calculation may also rest on runs that weren't added for it."]}}